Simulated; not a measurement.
{"material": "amorphous HfO₂", "defect": "interstitial Al", "method": "These results are calculated by density functional theory, in the hybrid HSE06 unless a key names another functional. The film is modelled by 6 periodic cells, with no surface, which were chosen from 12 for a low energy and a wide gap. First the learned potential PET-MAD-S 1.6 quenched them from the melt at about 70 K/ps, with springs to keep hot anions from pairing. r²SCAN then aged each by keeping whichever of over 100 local disturbances lowered it, and r²SCAN+rVV10 relaxed it to zero stress. Plain r²SCAN then relaxed its atoms once more. Each site is a random hollow of a cell. The film only relaxes about the defect, and isn't melted or annealed with it, so an impurity that was there during growth may be bonded otherwise. The search can move the defect by a bond or more, and to another place at each charge. Our plane-wave PAW DFT code relaxed each charge at fixed volume and spin, first in r²SCAN (500 eV) from distorted starts and from the neighbouring charges' structures, and then in HSE06 (450 eV) from the best of those, at Γ. Spin–orbit coupling and zero-point motion are left out. Charged cells have Kumagai and Oba's correction, and vertical levels that of Gake et al., both in our own code, with the film's dielectric constants from perturbation theory in r²SCAN, at Γ in one to three of its cells.", "known_error": "In our tests, mostly on vacancies, H and main-group guests in oxides and nitrides, a site's thermodynamic level in HSE06 moved by 0.05 eV in VASP at the same structures (root mean square), by 0.2 in a cell four times as large, and by 0.2 with 60% more starts, which moved a mean of six sites by 0.1. Most hardly moved, and a few by 1 eV or more. Those starts moved HSE06's vertical levels by 0.4 eV, and formation energies in both HSE06 and r²SCAN by 0.2, apart from two sites in Si₃N₄. Where we compared them, HSE06's gaps of such cells lay from about 1.5 eV under measured ones (SiO₂ and AlN) to about 1 over (Nb₂O₅), so whether a level near an edge is in a real film's gap isn't settled.", "check_against_measurements": "In HSE06, eleven vertical levels in amorphous oxides were 0.9 eV from measured absorption, photoemission and detrapping energies (root mean square), which misses our bar of 0.6, though an absorption also has the attraction that these leave out. The error in a change was 1.2 eV, against 2.1 for predicting none. HSE06's thermodynamic levels in two silicate glasses failed against redox potentials in melts: under 80% of pairs were in order, and changes were worse than predicting none. A melt compensates each charge and these cells don't, and the errors follow the defect's charge, by about 1 eV for each unit.", "definitions": "A level is the Fermi level at which two relaxed charges are equal in energy, whatever barrier lies between them. A vertical level keeps the atoms of its first charge, and has no attraction between electron and hole. Each method's edges are its own highest filled and lowest empty levels of the same cell with nothing added. They can be tail states, and they and the film's own traps can lie on the miscoordinated atoms that a fast quench leaves. U is the level at which a charge gains an electron less that at which it loses one. It is given only at sites where every carrier is on or beside the defect, and the spin on the Al changes in both steps with no bond between anions made or broken, so its mean needn't be the difference of the mean levels. A carrier counts as spread if under about half of it lies in a sphere of 15 atoms' volume. So small a cell can't hold a shallow, hydrogen-like state. A state with no unpaired electron is spin-restricted. Each method has its own state of each charge, which is the lowest that it found, except that one with a spread carrier has to be 0.7 eV lower to count, and one with a carrier trapped elsewhere 0.5 eV. Charges that weren't tried can be lower, as the film itself can trap further carriers. A bond is any contact within 0.45 Å of the covalent radii's sum that no third atom bridges at over 80°. Formation energies have the Fermi level at the method's own valence edge, and exchange atoms with fcc Al. They leave out what the glass itself gained, where undoing the defect shows a gain. If the Al held all the change, its formal valence would be the charge.", "charges_tried": ["+3", "+2", "+1"], "sites": 6, "levels": [{"charges": "+3/+2", "above_valence_edge_in_hse06_ev": {"mean": 4.49, "standard_deviation": 0.38, "sites": 6}, "below_conduction_edge_in_hse06_ev": {"mean": 1.12, "standard_deviation": 0.33, "sites": 6}, "above_valence_edge_by_site_in_hse06_ev": [5.03, 4.03, 4.66, 4.17, 4.32, 4.74], "above_valence_edge_where_all_carriers_are_on_or_beside_the_defect_in_hse06_ev": {"mean": 4.56, "standard_deviation": 0.39, "sites": 5}, "above_valence_edge_in_r2scan_ev": {"mean": 3.66, "standard_deviation": 0.39, "sites": 6}, "notes_on_hse06": ["At 1 of the 6 sites a carrier lies mainly on the film's atoms beyond the defect's first neighbours at charge +2, in a trap that the film has anyway or that the defect made."]}, {"charges": "+2/+1", "above_valence_edge_in_hse06_ev": {"mean": 4.08, "standard_deviation": 0.22, "sites": 6}, "below_conduction_edge_in_hse06_ev": {"mean": 1.54, "standard_deviation": 0.2, "sites": 6}, "above_valence_edge_by_site_in_hse06_ev": [4.1, 3.85, 4.41, 4.18, 3.81, 4.14], "above_valence_edge_where_all_carriers_are_on_or_beside_the_defect_in_hse06_ev": {"mean": 4.06, "standard_deviation": 0.24, "sites": 5}, "above_valence_edge_in_r2scan_ev": {"mean": 3.38, "standard_deviation": 0.21, "sites": 6}, "notes_on_hse06": ["At 1 of the 6 sites a carrier lies mainly on the film's atoms beyond the defect's first neighbours at charge +2, in a trap that the film has anyway or that the defect made."]}, {"charges": "+3/+1", "above_valence_edge_in_hse06_ev": {"mean": 4.29, "standard_deviation": 0.26, "sites": 6}, "below_conduction_edge_in_hse06_ev": {"mean": 1.33, "standard_deviation": 0.22, "sites": 6}, "above_valence_edge_by_site_in_hse06_ev": [4.57, 3.94, 4.53, 4.17, 4.07, 4.44], "above_valence_edge_in_r2scan_ev": {"mean": 3.52, "standard_deviation": 0.25, "sites": 6}}], "vertical_levels": [{"from_charge": "+2", "to_charge": "+3", "above_valence_edge_in_hse06_ev": {"mean": 2.58, "standard_deviation": 0.36, "sites": 3}, "below_conduction_edge_in_hse06_ev": {"mean": 3.03, "standard_deviation": 0.2, "sites": 3}, "above_valence_edge_by_site_in_hse06_ev": [2.73, 2.17, 2.84, null, null, null], "notes_on_hse06": ["At 3 of the 6 sites there is no value, as a carrier lay away from the defect, the orbital nearest the gap wasn't the defect's, the changed state wasn't found on it, or a calculation failed. The mean leaves such sites out."]}, {"from_charge": "+2", "to_charge": "+1", "above_valence_edge_in_hse06_ev": {"mean": 4.95, "sites": 1}, "below_conduction_edge_in_hse06_ev": {"mean": 0.48, "sites": 1}, "above_valence_edge_by_site_in_hse06_ev": [null, 4.95, null, null, null, null], "notes_on_hse06": ["At 5 of the 6 sites there is no value, as a carrier lay away from the defect, the orbital nearest the gap wasn't the defect's, the changed state wasn't found on it, or a calculation failed. The mean leaves such sites out."]}, {"from_charge": "+1", "to_charge": "+2", "above_valence_edge_in_hse06_ev": {"mean": 2.42, "standard_deviation": 0.47, "sites": 5}, "below_conduction_edge_in_hse06_ev": {"mean": 3.18, "standard_deviation": 0.44, "sites": 5}, "above_valence_edge_by_site_in_hse06_ev": [2.85, 2.48, 2.86, 2.11, null, 1.78], "notes_on_hse06": ["At 1 of the 6 sites there is no value, as a carrier lay away from the defect, the orbital nearest the gap wasn't the defect's, the changed state wasn't found on it, or a calculation failed. The mean leaves such sites out."]}], "u_by_charge_in_hse06_ev": {"+2": {"mean": -0.5, "standard_deviation": 0.3, "sites": 5}}, "states_in_hse06": [{"charge": "+3", "sites_where_it_is_the_lowest_of_the_charges_tried_somewhere_in_the_gap": 6, "sites_by_unpaired_electrons": {"0": 6}, "bonds_of_the_added_Al": {"O": {"mean_number": 4.5, "mean_length_angstrom": 1.82}}, "formation_energy_in_r2scan_ev": {"mean": -8.56, "standard_deviation": 1.0, "sites": 6}}, {"charge": "+2", "sites_by_where_its_carriers_lie": {"on or beside the defect": 5, "some trapped elsewhere in the film": 1}, "sites_where_it_is_the_lowest_of_the_charges_tried_somewhere_in_the_gap": 1, "sites_by_unpaired_electrons": {"1": 6}, "sites_by_element_with_most_spin": {"Al": 5, "Hf": 1}, "the_guests_spin_and_bonds_are_of": "the 5 of these sites with no carrier elsewhere", "spin_on_the_added_Al_where_the_state_has_unpaired_electrons": {"mean": 0.28, "standard_deviation": 0.08, "sites": 5}, "bonds_of_the_added_Al": {"O": {"mean_number": 4.0, "mean_length_angstrom": 1.83}, "Hf": {"mean_number": 0.4, "mean_length_angstrom": 2.99}}, "formation_energy_in_r2scan_ev": {"mean": -4.91, "standard_deviation": 0.86, "sites": 6}}, {"charge": "+1", "sites_by_where_its_carriers_lie": {"on or beside the defect": 6}, "sites_where_it_is_the_lowest_of_the_charges_tried_somewhere_in_the_gap": 6, "sites_by_unpaired_electrons": {"0": 6}, "bonds_of_the_added_Al": {"O": {"mean_number": 3.8, "mean_length_angstrom": 1.91}, "Hf": {"mean_number": 0.5, "mean_length_angstrom": 2.96}}, "formation_energy_in_r2scan_ev": {"mean": -1.53, "standard_deviation": 0.78, "sites": 6}}], "film": {"cells": 6, "atoms_in_a_cell": {"Hf": 36, "O": 72}, "atoms_of_all_its_cells_by_number_of_bonds_in_r2scan": {"Hf": {"5": 4, "6": 77, "7": 113, "8": 20, "9": 2}, "O": {"2": 9, "3": 265, "4": 152, "5": 6}}, "density_in_r2scan_rvv10_g_per_cm3": 9.64, "static_dielectric_constant_in_r2scan": 19.14, "electronic_dielectric_constant_in_r2scan": 4.52, "gap_in_hse06_ev": 5.62, "gap_in_r2scan_ev": 4.49, "cells_found_to_trap_one_hole_stably_with_nothing_added_in_hse06": "6 of 6", "level_of_that_hole_above_valence_edge_in_hse06_ev": {"mean": 1.0, "standard_deviation": 0.14, "sites": 6}, "cells_found_to_trap_one_electron_stably_with_nothing_added_in_hse06": "5 of 5", "level_of_that_electron_above_valence_edge_in_hse06_ev": {"mean": 5.04, "standard_deviation": 0.13, "sites": 5}}, "run_times": ["a batch of r²SCAN relaxations in our DFT code, 118 runs (108 to 109 atoms): 16 to 1,127 s each on 16 vCPUs (AMD EPYC).", "a batch of HSE06 relaxations in our DFT code, 31 runs (108 to 109 atoms): 50 to 527 s each on 16 vCPUs (AMD EPYC).", "a batch of HSE06 single points in our DFT code, 5 runs (109 atoms): 115 to 217 s each on 16 vCPUs (AMD EPYC)."]}